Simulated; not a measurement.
{"formula": "CaAgBi", "space_group": "Pnma", "property": "Bader charges", "method": {"name": "r²SCAN+rVV10, with Bader's analysis of the density", "program": "our DFT code", "known_error": "In our tests on over 100 crystals, our DFT code's and VASP's mean charges of an element differed by 0.01 e in the median, and by about 0.3 e at most, in perchlorates, where our DFT code's match a calculation with all the electrons."}, "notes": ["A Bader charge is not an oxidation state: in a salt it's usually smaller, and in an alloy it also counts how the atoms share the space.", "Our own script averages the atoms' charges, and gives any maximum of the density on a bond between two like atoms of a non-metal or metalloid to those atoms.", "Electrons between the atoms, as in an electride, count as an atom's unless the density has a maximum there.", "The values leave out spin–orbit coupling.", "The remaining notes are on the crystal's structure and ground state.", "The ground state's two gaps alone don't show whether spin–orbit coupling has inverted the bands."], "caution": "The crystal's structure or ground state is in some doubt; see the notes after the results.", "structure": {"cell": {"a": 7.822, "b": 4.629, "c": 8.654}, "sites": [["Ca", "4c", 0.0281, 0.25, 0.1947], ["Ag", "4c", 0.1259, 0.25, 0.5593], ["Bi", "4c", 0.2489, 0.25, 0.8817]], "relaxed_in": "r²SCAN+rVV10", "starting_structure": "a calculated one from the Open Quantum Materials Database"}, "values": {"mean_charges_e": {"Ca": 1.39, "Ag": -0.28, "Bi": -1.11}, "mean_basin_volumes_Å3": {"Ca": 15.2, "Ag": 24.0, "Bi": 39.1}}, "ground_state": {"method": "r²SCAN+rVV10", "program": "our DFT code", "energy_above_hull_meV_per_atom": 10, "magnetic_order": "none"}, "notes_on_the_results": {"notes": ["The remaining notes are on the crystal's structure and ground state.", "The crystal lies 10 meV per atom above another structure of this formula, one from the Materials Project in space group P6_3mc.", "The ground state's bands, in r²SCAN+rVV10, touch or overlap only slightly, and that functional can close a real gap."]}, "run_times": {"this_property": ["Our DFT code, r²SCAN+rVV10 single point with Bader charges (12 atoms, 128 k-points): 37 s on 4 vCPUs (Intel Xeon)."]}}